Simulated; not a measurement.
{"material": "amorphous Nb₇₀Si₃₀", "nominal_atomic_percent": {"Nb": 70, "Si": 30}, "how_its_cells_were_made": "The learned potential PET-MAD-S 1.6 cooled 6 melts of about 100 atoms (starting temperature 2500 to 2700 K) at 28 to 30 K/ps, with its pressure corrected to DFT's, to 45% of their starting temperature, and then to 300 K in a few ps. VASP, in r²SCAN at one k-point, without spin, then relaxed each glass's atoms and volume at 0 K. So fast a quench leaves more disorder than a real glass has, and the composition may really crystallise or unmix.", "cells": 6, "density": {"method": "The volume that VASP's r²SCAN gave after the learned potential's quench.", "known_error": "Against 31 measured amorphous metals it was 3% high on average, and its root-mean-square error in a change was 9%.", "g_per_cm3": 7.21}, "resistivity": {"method": "Calculated by the Kubo–Greenwood formula, in r²SCAN without spin, by our plane-wave PAW DFT code, at 500 eV on a shifted 3×3×3 mesh. The formula's delta function is broadened to a half-width of 0.1 eV at 1/e of its height. The cells' conductivities are averaged over the axes and then over the cells. The structure is VASP's relaxed one, with no thermal motion, so the temperature enters only by the Fermi function. Spin–orbit coupling, localisation beyond the cell, and a real sample's impurities, voids and surfaces are left out.", "known_error": "It narrowly missed our bar on 93 measured amorphous metals with under 40% of Mn, Fe and Co. It was about 10% low on average, and the root-mean-square error of the logarithm was 26% (32% among films), against 53% for one constant. By a split made afterwards, the 71 that are based on transition metals give 21% against 28%, with 83% of clearly different pairs in the right order, where our bar is 85%. All ten that measure over 300 µΩ cm came out at 0.4 to 0.7 of that. Only one of the 93 held nitrogen, and none was a boride or phosphide of an early transition metal.", "numerical_tests": "In tests on other cells, a 4×4×4 mesh moved seven resistivities by −2 to +7%. In PBEsol, 200 atoms moved three glasses' by about 1%, and raised a better conductor's by 19%. Our own sum on VASP's matrix elements agreed within 3% in three cells, in r²SCAN and PBEsol.", "cautions": ["Some of these results are doubtful; see the notes after them."], "at_300_k_microohm_cm": 172.0, "its_standard_error_over_the_cells": 4.0, "by_cell_microohm_cm": {"1": 162.0, "2": 179.0, "3": 163.0, "4": 178.0, "5": 169.0, "6": 184.0}, "at_other_broadenings_microohm_cm": {"0.05 eV": 184.0, "0.2 eV": 165.0, "0.4 eV": 159.0}, "notes_on_the_results": {"cautions": ["In cells 1, 2, 4 and 6, the program found no broadening at which the conductivity is level at 300 K.", "Among the checked alloys that were calculated at 100 to 200 µΩ cm, one constant did as well as this method (22%), so a small difference from another such alloy may not be real."]}}, "thermal_conductivity": {"method": "The electrons' part is from the same Kubo–Greenwood sums, in r²SCAN without spin, by our plane-wave PAW DFT code. The vibrations' part is by the harmonic theory of Allen and Feldman, in r²SCAN without spin, by our plane-wave PAW DFT code. That relaxed the atoms of cells 1 and 2 again, and found the force constants by perturbation theory, at 500 eV and Γ with the levels smeared by 0.2 eV. They were interpolated to 4×4×4 wavevectors, and the theory's delta function was given a standard deviation of 0.62 meV. The structure is frozen at every temperature. Anharmonicity and the long free paths of sound waves are left out.", "known_error": "It failed our check on 17 totals from laboratories, with a root-mean-square error of the logarithm of 44%, against 42% for a guess from one resistivity for all. Without one paper's three Fe–Sn films, whose values are indirect, those are 27 and 39%. By a split made afterwards, the seven non-magnetic ones, all bulk glasses of Zr or Pd, give 9 and 15%, but are too few to judge by. The electrons' part has the resistivity's error. In five non-magnetic glasses the vibrations' part was 0.4 to 0.8 of what the measured total leaves after the Wiedemann–Franz law. Only room temperature was compared.", "total_at_300_k_w_per_m_k": 4.88, "electrons_part_at_300_k_w_per_m_k": 4.26, "their_lorenz_number_v2_per_k2": 2.45e-08, "vibrations_part_at_300_k_w_per_m_k": 0.62, "total_by_temperature_w_per_m_k": {"100 K": 1.9, "150 K": 2.69, "200 K": 3.43, "250 K": 4.16, "300 K": 4.88, "400 K": 6.36, "500 K": 7.87, "600 K": 9.41}}, "thermopower": {"method": "The same Kubo–Greenwood sums, in r²SCAN without spin, by our plane-wave PAW DFT code.", "known_error": "It isn't converged in the mesh or the broadening, and halving or doubling that flipped its sign in about a third of 270 alloys. In three papers' nine glasses, eight of them based on Ca or Ga, its sign was right, and its root-mean-square error was 4 µV/K, against 6 for guessing zero. It didn't follow their changes with composition.", "at_300_k_microvolt_per_k": 1.4, "its_standard_error_over_the_cells": 2.0, "at_other_broadenings_microvolt_per_k": {"0.05 eV": 1.8, "0.2 eV": -0.2}}, "density_of_states": {"method": "Our sums over the same levels, in r²SCAN without spin, by our plane-wave PAW DFT code, each broadened by exp(−x²/s²) with s = 0.15 eV, and counting both spins.", "known_error": "It wasn't checked against measurements. A measured Sommerfeld coefficient is larger than the bare one, by the electrons' coupling to vibrations and spins.", "at_the_fermi_level_per_ev_and_atom": 0.61, "bare_sommerfeld_coefficient_mj_per_k2_and_mole_of_atoms": 1.4, "by_depth_below_the_fermi_level_per_ev_and_atom": {"0.5 eV": 0.76, "1 eV": 0.91, "1.5 eV": 1.02, "2 eV": 1.03, "2.5 eV": 0.91, "3 eV": 0.78, "3.5 eV": 0.71, "4 eV": 0.58, "4.5 eV": 0.49, "5 eV": 0.45, "5.5 eV": 0.29, "6 eV": 0.0, "6.5 eV": 0.0, "7 eV": 0.0, "7.5 eV": 0.1, "8 eV": 0.14}}, "thermodynamics": {"method": "Our harmonic sums over the modes of cells 1 and 2, in r²SCAN without spin, by our plane-wave PAW DFT code, at constant volume and with no part for electrons or spins.", "known_error": "They weren't checked against measurements. They leave out anharmonicity, expansion, the glass transition and the configurational entropy.", "heat_capacity_j_per_g_k": {"100 K": 0.178, "150 K": 0.24, "200 K": 0.275, "250 K": 0.295, "300 K": 0.307, "400 K": 0.32, "500 K": 0.327, "600 K": 0.331}, "vibrational_entropy_at_300_k_j_per_k_and_mole_of_atoms": 28.9, "zero_point_energy_mev_per_atom": 39.6}, "run_times": ["r²SCAN ground state and Kubo–Greenwood sums in our DFT code, 6 runs (100 atoms): 171 to 202 s each on 16 vCPUs (AMD EPYC).", "r²SCAN relaxation, perturbation theory and Allen–Feldman sums in our DFT code, 2 runs (100 atoms): 613 to 653 s each on 16 vCPUs (AMD EPYC)."]}